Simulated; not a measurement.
{"formula": "CaAg3In2", "space_group": "C2/m", "property": "orbital make-up of the electronic states", "method": {"name": "r²SCAN, with Löwdin's projections of the states", "program": "our DFT code", "known_error": "In our tests on 61 crystals, our DFT code and VASP agreed within 0.05 eV on a centre and 1 point on a share nine times in ten, but another choice of orbitals often changes a share by 10 to 60% of itself, and typically moves a centre by 0.1 eV, or by 0.3 for an early metal's d and 0.7 for a metal's p."}, "notes": ["Our DFT code projects the states on free atoms' orbitals, made orthogonal by Löwdin's method, and our own script averages over energy, so counts and shares are approximate.", "A shell's centre is the mean energy of the middle 80% of its filled states, over all its element's atoms, and its marks are the means around their 10% and 90% points. Its count includes its share of the bonds, so a formally empty shell has one too.", "Energies are from the Fermi level, and states are counted down to −12 eV, or −17 for In 5s and In 5p. A shell may have gaps between its marks, so its centre is a mean and needn't be a level. Weight in a distant band can pull a mark far out, and the centre too.", "Densities of states are of both spins, and are converged to about 5%, except beside narrow peaks and in dips. Those at the Fermi level are averaged over about 0.1 eV, so beside a steep edge they take in its tail.", "The rest of the states lies in shells that aren't named, such as most elements' outer s, or in no orbital, as between the atoms. Most metals' empty p shells aren't projected on, so their neighbours' counts and shares take in part of that weight.", "The empty d shell of Ca is projected on for the shares, and not for the counts.", "The d shell of Ca is wide enough to take in part of the neighbours' states, so its weight at the Fermi level can be too high.", "These states are calculated without spin–orbit coupling, which would split In 5p."], "values": {"filled_shells": {"Ag 4d": {"electrons_per_atom": 9.8, "centre_eV": -5.06, "lower_mark_eV": -6.0, "upper_mark_eV": -4.2}, "In 5s": {"electrons_per_atom": 1.4, "centre_eV": -5.66, "lower_mark_eV": -7.9, "upper_mark_eV": -1.5}, "In 5p": {"electrons_per_atom": 2.7, "centre_eV": -2.5, "lower_mark_eV": -6.0, "upper_mark_eV": -0.4}}, "states_at_the_fermi_level_per_eV_per_atom": 0.35, "mean_states_per_eV_per_atom_in_ranges_from_the_fermi_level": {"−1.5 to 0 eV": 0.39, "−0.3 to 0 eV": 0.39, "0 to 0.3 eV": 0.31, "0 to 1.5 eV": 0.31}, "shares_at_the_fermi_level_percent": {"In 5p": 53, "Ca 3d": 19, "Ag 4d": 7, "In 5s": 6, "the rest": 15}, "states_at_the_fermi_level_per_eV_per_atom_of_its_element": {"Ca 3d": 0.39, "Ag 4d": 0.048, "In 5s": 0.06, "In 5p": 0.55}}, "structure": {"cell": {"a": 17.484, "b": 4.681, "c": 6.607, "beta": 102.59}, "sites": [["Ca", "4i", 0.1172, 0, 0.1494], ["Ag", "4i", 0.0708, 0, 0.6481], ["Ag", "4i", 0.3031, 0, 0.0822], ["Ag", "4i", 0.3695, 0, 0.5063], ["In", "4i", 0.232, 0, 0.6605], ["In", "4i", 0.4827, 0, 0.2134]], "relaxed_in": "r²SCAN", "starting_structure": "a calculated one from the Alexandria database"}, "ground_state": {"method": "r²SCAN", "program": "our DFT code", "energy_above_hull_meV_per_atom": 34, "magnetic_order": "none"}, "notes_on_the_results": {"notes": ["Within 1.5 eV of the Fermi level the density of states, per eV and atom and averaged over about 0.1 eV, is highest (0.43) at −0.55 eV. Within 1.5 eV of the Fermi level it is lowest (0.27) at +1.10 eV."]}, "run_times": {"this_property": ["Our DFT code, r²SCAN single point with density of states, 2 runs (12 atoms, 384 k-points, 2,250-point k-mesh for the density of states): 77 to 95 s each on 16 vCPUs (AMD EPYC).", "Of these, the runs added for the analysis of the shells (methods run: r²SCAN) used 21 vCPU-minutes.", "Of these, the runs added for the analysis of the Fermi level (methods run: r²SCAN) used 25 vCPU-minutes.", "A calculation may also rest on runs that weren't added for it."]}}